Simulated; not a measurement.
{"formula": "Cu2SnS3", "space_group": "Cc", "property": "the band gap in LAK, TASK, mTASK or HLE17, semilocal stand-ins for a hybrid", "method": {"name": "a meta-GGA made for gaps, starting from the crystal as relaxed in r²SCAN", "program": "VASP 6.6.1", "settings": {"functional": "mTASK"}, "run_in": "mTASK", "in_general": "Each meta-GGA is self-consistent on the ground state's structure and magnetic order, without spin–orbit coupling. In our tests against measured gaps, mean errors for s–p semiconductors and wide-gap insulators were: TASK +0.1 and −0.5 eV, mTASK +0.4 and +0.5, LAK −0.2 and −2.4, HLE17 −0.3 and −1.7, and r²SCAN −0.6 and −2.5. All were low for oxides with empty d shells, and TASK averaged −0.7 in oxides and fluorides. VASP gives the levels, and our own scripts find the band edges. Any check in GPAW calls Libxc through a wrapper of our own for LAK and HLE17, and makes some of its PAW files afresh."}, "structure": {"cell": {"a": 6.642, "b": 11.502, "c": 6.665, "beta": 109.64}, "sites": [["Cu", "4a", 0, 0.0819, 0], ["Cu", "4a", 0.0098, 0.2477, 0.4995], ["Sn", "4a", 0.0211, 0.4072, 0.0168], ["S", "4a", 0.371, 0.0904, 0.1171], ["S", "4a", 0.3756, 0.2606, 0.6352], ["S", "4a", 0.4062, 0.4155, 0.1353]], "relaxed_in": "r²SCAN", "starting_structure": "a measured one from the Crystallography Open Database"}, "values": {"band_gap_in_mTASK_in_eV": 0.18, "excess_of_the_least_direct_gap_over_the_band_gap_in_mTASK_in_eV": 0}, "notes_on_the_results": {"notes": ["Band gap in mTASK, by VASP, on the structure that r²SCAN gave: 0.18 eV, direct, at Γ.", "Band gap in r²SCAN itself, by our DFT code in the ground state: none, or under 0.05 eV, as the valence and conduction bands touch or nearly do. The valence bands' top is at a point near k = (0, 0.15, 0), and the conduction bands' bottom at Γ. Here k is in the reciprocal axes of the conventional cell."]}, "run_times": {"this_calculation": ["VASP, mTASK ground state and band-edge search (12 atoms, 96 k-points): 26 min on 16 vCPUs (Intel Xeon)."]}}